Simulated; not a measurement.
{"formula": "Y8Zn2In", "space_group": "C2/m", "property": "plasma frequency and Fermi velocity", "method": {"name": "r²SCAN", "program": "The DFT code and BoltzTraP2 26.3.1", "known_error": "In our tests on 28 metals, its plasma frequencies missed the measured ones by 13% in the median and were mostly too high, most of all in the magnets Fe and FeSn, at 1.7 and 2.6 times the measured."}, "notes": ["BoltzTraP2 interpolated the bands from 4236 irreducible k-points. The sums over the Fermi surface are at 300 K, without spin–orbit coupling. The plasma frequency is Drude's, unscreened. All electrons are taken to have one mean free path λ, which isn't calculated. Correlations that make electrons heavier are left out."], "structure": {"cell": {"a": 16.279, "b": 5.17, "c": 8.312, "beta": 118.5}, "sites": [["Y", "4i", 0.108, 0, 0.463], ["Y", "4i", 0.1853, 0, 0.967], ["Y", "4i", 0.3485, 0, 0.7863], ["Y", "4i", 0.4366, 0, 0.2759], ["Zn", "4i", 0.2853, 0, 0.3789], ["In", "2a", 0, 0, 0]], "relaxed_in": "r²SCAN", "starting_structure": "a calculated one from the Alexandria database"}, "values": {"plasma_frequency_eV": 2.04, "rms_fermi_velocity_1e5_m_per_s": 2.27, "resistivity_times_mean_free_path_1e-16_ohm_m2": 29.6, "lowest_plasma_frequency_eV": 1.54, "highest_plasma_frequency_eV": 2.48, "resistivity_times_mean_free_path_along_best_axis_1e-16_ohm_m2": 21.0, "resistivity_times_mean_free_path_along_worst_axis_1e-16_ohm_m2": 47.5}, "ground_state": {"method": "r²SCAN", "program": "dft", "energy_above_hull_meV_per_atom": 47, "magnetic_order": "none"}, "notes_on_the_results": {"notes": ["The plasma frequency is 2.48 eV along b, 1.99 at 13° from c and 1.54 at 13° from the normal to the bc plane, with a root mean square of 2.04. On their own k-mesh, these sums have 0.86 states per eV and atom at the Fermi level.", "The resistivity times λ is 21.0 × 10⁻¹⁶ Ω m² along b, 30.6 at 18° from c and 47.5 at 18° from the normal to the bc plane, with a harmonic mean of 29.6."]}, "run_times": {"this_property": ["r²SCAN single point with band energies, 11 runs (11 atoms, 160 k-points): from 13 s (bands at 72 k-points) to 60 s (bands at 1,573 k-points) on 16 vCPUs (AMD EPYC), summing to 6.0 min.", "BoltzTraP2, band interpolation and Boltzmann transport, 4 runs (11 atoms): from 2 s (7 bands, 72 irreducible k-points) to 9 s (8 bands, 1,573 irreducible k-points) on 4 vCPUs (AMD EPYC), summing to 16 s.", "BoltzTraP2, band interpolation and Boltzmann transport (11 atoms, 8 bands, 4,236 irreducible k-points): 37 s on 32 vCPUs (AMD EPYC).", "Together these used 2.0 vCPU-hours."]}}